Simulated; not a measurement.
{"series": "A film of a tetragonal (P4mm) perovskite-type crystal (001), 17 cation planes thick, ending in AO, at the polar bulk's lattice, between Ir-ended IrAl(001) electrodes", "what_changes": "the film", "about": "These values are gathered from the members' own records, and the series may have further members that aren't given here. A pair of members is compared in the methods that have both. The methods disagree on it if two put it in opposite orders, each by more than any stated margin, and it's otherwise too close to tell if one is within that margin. Signs are counted likewise. A percentage is null where the mean size is within the margin. Agreement between methods doesn't show that they're right.", "quantities": [{"quantity": "the electron barrier at the top electrode, with the polarisation pointing towards it, with HSE06's band edges, in eV", "methods_and_checks": ["Each is a shorted, periodic stack at 0 K, relaxed in r²SCAN+rVV10 in VASP from one domain, with interfaces that the learned potential PET-MAD proposed. The other methods are single points on that structure. The electrodes are strained onto the film, by amounts and in cells that can differ between members. An alloy is one ordered arrangement. A stack with an electrode of pure Fe, Co or Ni has collinear spin, and any other has no spin, even if it's magnetic. A barrier is the distance from the Fermi level to the film's band edge, extrapolated to its outermost cations along the straight line of the electrostatic potential at its middle's atoms, whose slope is the field. In a polar (001) fluorite that line is fitted with a tail from each face, which falls to 31% a plane, so its field is the one that the middle would have without the faces' distortions. The values with HSE06's edges are r²SCAN+rVV10's, moved by HSE06's shift of the edge in the film's bulk, so for one bulk their changes are r²SCAN+rVV10's own. These ideal interfaces miss our marks against measured ones, which are rough, oxidised and full of defects. Our 52 barriers with HSE06's edges are a mean of 0.6 eV (28%) off, counting three that we couldn't calculate as wholly wrong, and their changes between electrodes 0.47 eV (94%), with 71% of signs right. In GaN the Fermi level always came out too near the valence band, by up to 1.2 eV. In our own tests, HSE06 in the whole stack differed from its edges alone by a mean of 0.15 eV, and by up to 0.7 (25%). An electrode twice as thick moved two stacks' barriers by up to 0.07 eV (3%), and Quantum ESPRESSO matched VASP's PBEsol barriers to a mean of 0.01 eV (under 1%). Faces of nearly the same energy can have very different barriers, and the search can miss a lower one. Between HfO₂, Hf₀.₅Zr₀.₅O₂ and ZrO₂ on one electrode, beyond the usual shift between those films, 30% of the barriers differed by over 0.25 eV (14% of their mean), and the worst by 2.5 eV, which can reverse the change on switching. So such a difference may come from the face that was found, and not from the film or electrode."]}, {"quantity": "the electron barrier at the top electrode, with the polarisation pointing towards it, in eV", "methods_and_checks": ["Each is a shorted, periodic stack at 0 K, relaxed in r²SCAN+rVV10 in VASP from one domain, with interfaces that the learned potential PET-MAD proposed. The other methods are single points on that structure. The electrodes are strained onto the film, by amounts and in cells that can differ between members. An alloy is one ordered arrangement. A stack with an electrode of pure Fe, Co or Ni has collinear spin, and any other has no spin, even if it's magnetic. A barrier is the distance from the Fermi level to the film's band edge, extrapolated to its outermost cations along the straight line of the electrostatic potential at its middle's atoms, whose slope is the field. In a polar (001) fluorite that line is fitted with a tail from each face, which falls to 31% a plane, so its field is the one that the middle would have without the faces' distortions. These ideal interfaces miss our marks against measured ones, which are rough, oxidised and full of defects. Our 52 barriers with HSE06's edges are a mean of 0.6 eV (28%) off, counting three that we couldn't calculate as wholly wrong, and their changes between electrodes 0.47 eV (94%), with 71% of signs right. In GaN the Fermi level always came out too near the valence band, by up to 1.2 eV. In our own tests, HSE06 in the whole stack differed from its edges alone by a mean of 0.15 eV, and by up to 0.7 (25%). An electrode twice as thick moved two stacks' barriers by up to 0.07 eV (3%), and Quantum ESPRESSO matched VASP's PBEsol barriers to a mean of 0.01 eV (under 1%). Faces of nearly the same energy can have very different barriers, and the search can miss a lower one. Between HfO₂, Hf₀.₅Zr₀.₅O₂ and ZrO₂ on one electrode, beyond the usual shift between those films, 30% of the barriers differed by over 0.25 eV (14% of their mean), and the worst by 2.5 eV, which can reverse the change on switching. So such a difference may come from the face that was found, and not from the film or electrode."]}, {"quantity": "the electron barrier at the top electrode, with the polarisation pointing away from it, with HSE06's band edges, in eV", "methods_and_checks": ["Each is a shorted, periodic stack at 0 K, relaxed in r²SCAN+rVV10 in VASP from one domain, with interfaces that the learned potential PET-MAD proposed. The other methods are single points on that structure. The electrodes are strained onto the film, by amounts and in cells that can differ between members. An alloy is one ordered arrangement. A stack with an electrode of pure Fe, Co or Ni has collinear spin, and any other has no spin, even if it's magnetic. A barrier is the distance from the Fermi level to the film's band edge, extrapolated to its outermost cations along the straight line of the electrostatic potential at its middle's atoms, whose slope is the field. In a polar (001) fluorite that line is fitted with a tail from each face, which falls to 31% a plane, so its field is the one that the middle would have without the faces' distortions. The values with HSE06's edges are r²SCAN+rVV10's, moved by HSE06's shift of the edge in the film's bulk, so for one bulk their changes are r²SCAN+rVV10's own. These ideal interfaces miss our marks against measured ones, which are rough, oxidised and full of defects. Our 52 barriers with HSE06's edges are a mean of 0.6 eV (28%) off, counting three that we couldn't calculate as wholly wrong, and their changes between electrodes 0.47 eV (94%), with 71% of signs right. In GaN the Fermi level always came out too near the valence band, by up to 1.2 eV. In our own tests, HSE06 in the whole stack differed from its edges alone by a mean of 0.15 eV, and by up to 0.7 (25%). An electrode twice as thick moved two stacks' barriers by up to 0.07 eV (3%), and Quantum ESPRESSO matched VASP's PBEsol barriers to a mean of 0.01 eV (under 1%). Faces of nearly the same energy can have very different barriers, and the search can miss a lower one. Between HfO₂, Hf₀.₅Zr₀.₅O₂ and ZrO₂ on one electrode, beyond the usual shift between those films, 30% of the barriers differed by over 0.25 eV (14% of their mean), and the worst by 2.5 eV, which can reverse the change on switching. So such a difference may come from the face that was found, and not from the film or electrode."]}, {"quantity": "the electron barrier at the top electrode, with the polarisation pointing away from it, in eV", "methods_and_checks": ["Each is a shorted, periodic stack at 0 K, relaxed in r²SCAN+rVV10 in VASP from one domain, with interfaces that the learned potential PET-MAD proposed. The other methods are single points on that structure. The electrodes are strained onto the film, by amounts and in cells that can differ between members. An alloy is one ordered arrangement. A stack with an electrode of pure Fe, Co or Ni has collinear spin, and any other has no spin, even if it's magnetic. A barrier is the distance from the Fermi level to the film's band edge, extrapolated to its outermost cations along the straight line of the electrostatic potential at its middle's atoms, whose slope is the field. In a polar (001) fluorite that line is fitted with a tail from each face, which falls to 31% a plane, so its field is the one that the middle would have without the faces' distortions. These ideal interfaces miss our marks against measured ones, which are rough, oxidised and full of defects. Our 52 barriers with HSE06's edges are a mean of 0.6 eV (28%) off, counting three that we couldn't calculate as wholly wrong, and their changes between electrodes 0.47 eV (94%), with 71% of signs right. In GaN the Fermi level always came out too near the valence band, by up to 1.2 eV. In our own tests, HSE06 in the whole stack differed from its edges alone by a mean of 0.15 eV, and by up to 0.7 (25%). An electrode twice as thick moved two stacks' barriers by up to 0.07 eV (3%), and Quantum ESPRESSO matched VASP's PBEsol barriers to a mean of 0.01 eV (under 1%). Faces of nearly the same energy can have very different barriers, and the search can miss a lower one. Between HfO₂, Hf₀.₅Zr₀.₅O₂ and ZrO₂ on one electrode, beyond the usual shift between those films, 30% of the barriers differed by over 0.25 eV (14% of their mean), and the worst by 2.5 eV, which can reverse the change on switching. So such a difference may come from the face that was found, and not from the film or electrode."]}, {"quantity": "the upward polarisation in the film's middle, as a share of the bulk's at the same strain, after relaxing from the upward state", "methods_and_checks": ["Each is a shorted, periodic stack at 0 K, relaxed in r²SCAN+rVV10 in VASP from one domain, with interfaces that the learned potential PET-MAD proposed. The other methods are single points on that structure. The electrodes are strained onto the film, by amounts and in cells that can differ between members. An alloy is one ordered arrangement. A stack with an electrode of pure Fe, Co or Ni has collinear spin, and any other has no spin, even if it's magnetic. The barriers' changes on switching also miss our mark. Eight are a mean of 0.7 eV (130%) from measured ones, which is worse than guessing no change. SrRuO₃'s screening length on BaTiO₃ is 2.1 and 3.4 times two measured ones. An electrode twice as thick moved two stacks' changes by 0.05 eV (14 and 10%). Faces of nearly the same energy can have very different barriers, and the search can miss a lower one. Between HfO₂, Hf₀.₅Zr₀.₅O₂ and ZrO₂ on one electrode, beyond the usual shift between those films, 30% of the barriers differed by over 0.25 eV (14% of their mean), and the worst by 2.5 eV, which can reverse the change on switching. So such a difference may come from the face that was found, and not from the film or electrode."], "members": [{"member": "BaTiO₃", "note": "Its cell has 16 Å², with an electrode strained by up to 6%. It has doubts on the k-mesh. ", "r²SCAN+rVV10": 1.21}, {"member": "KNbO₃", "note": "Its cell has 16 Å², with an electrode strained by up to 6%. It has doubts on the k-mesh. ", "r²SCAN+rVV10": 0.74}, {"member": "PbTiO₃", "note": "Its cell has 15 Å², with an electrode strained by up to 8%. It has doubts on the k-mesh."}, {"member": "PbZr₀.₅Ti₀.₅O₃", "note": "Its cell has 32 Å², with an electrode strained by up to 6%. Symmetry holds its faces, which may be at a saddle point.", "r²SCAN+rVV10": 1.02}]}, {"quantity": "the top electrode's electron barrier with the polarisation pointing away from it, less that with it pointing towards it, in eV", "methods_and_checks": ["Each is a shorted, periodic stack at 0 K, relaxed in r²SCAN+rVV10 in VASP from one domain, with interfaces that the learned potential PET-MAD proposed. The other methods are single points on that structure. The electrodes are strained onto the film, by amounts and in cells that can differ between members. An alloy is one ordered arrangement. A stack with an electrode of pure Fe, Co or Ni has collinear spin, and any other has no spin, even if it's magnetic. A barrier is the distance from the Fermi level to the film's band edge, extrapolated to its outermost cations along the straight line of the electrostatic potential at its middle's atoms, whose slope is the field. In a polar (001) fluorite that line is fitted with a tail from each face, which falls to 31% a plane, so its field is the one that the middle would have without the faces' distortions. A cubic electrode on a perovskite starts from one registry in both polarities, and otherwise each polarity has its own lowest interfaces. A change in their bonding can outweigh the imperfect screening, and reverse the sign. The barriers' changes on switching also miss our mark. Eight are a mean of 0.7 eV (130%) from measured ones, which is worse than guessing no change. SrRuO₃'s screening length on BaTiO₃ is 2.1 and 3.4 times two measured ones. An electrode twice as thick moved two stacks' changes by 0.05 eV (14 and 10%). Faces of nearly the same energy can have very different barriers, and the search can miss a lower one. Between HfO₂, Hf₀.₅Zr₀.₅O₂ and ZrO₂ on one electrode, beyond the usual shift between those films, 30% of the barriers differed by over 0.25 eV (14% of their mean), and the worst by 2.5 eV, which can reverse the change on switching. So such a difference may come from the face that was found, and not from the film or electrode."]}, {"quantity": "the top electrode's effective screening length, in Å", "methods_and_checks": ["Each is a shorted, periodic stack at 0 K, relaxed in r²SCAN+rVV10 in VASP from one domain, with interfaces that the learned potential PET-MAD proposed. The other methods are single points on that structure. The electrodes are strained onto the film, by amounts and in cells that can differ between members. An alloy is one ordered arrangement. A stack with an electrode of pure Fe, Co or Ni has collinear spin, and any other has no spin, even if it's magnetic. A barrier is the distance from the Fermi level to the film's band edge, extrapolated to its outermost cations along the straight line of the electrostatic potential at its middle's atoms, whose slope is the field. In a polar (001) fluorite that line is fitted with a tail from each face, which falls to 31% a plane, so its field is the one that the middle would have without the faces' distortions. The effective screening length is ε₀ times the barrier's change on switching, over the displacement field's. A cubic electrode on a perovskite starts from one registry in both polarities, and otherwise each polarity has its own lowest interfaces. A change in their bonding can outweigh the imperfect screening, and reverse the sign. The barriers' changes on switching also miss our mark. Eight are a mean of 0.7 eV (130%) from measured ones, which is worse than guessing no change. SrRuO₃'s screening length on BaTiO₃ is 2.1 and 3.4 times two measured ones. An electrode twice as thick moved two stacks' changes by 0.05 eV (14 and 10%). Faces of nearly the same energy can have very different barriers, and the search can miss a lower one. Between HfO₂, Hf₀.₅Zr₀.₅O₂ and ZrO₂ on one electrode, beyond the usual shift between those films, 30% of the barriers differed by over 0.25 eV (14% of their mean), and the worst by 2.5 eV, which can reverse the change on switching. So such a difference may come from the face that was found, and not from the film or electrode."]}, {"quantity": "the field along the polarisation, in MV/cm", "methods_and_checks": ["Each is a shorted, periodic stack at 0 K, relaxed in r²SCAN+rVV10 in VASP from one domain, with interfaces that the learned potential PET-MAD proposed. The other methods are single points on that structure. The electrodes are strained onto the film, by amounts and in cells that can differ between members. An alloy is one ordered arrangement. A stack with an electrode of pure Fe, Co or Ni has collinear spin, and any other has no spin, even if it's magnetic. A barrier is the distance from the Fermi level to the film's band edge, extrapolated to its outermost cations along the straight line of the electrostatic potential at its middle's atoms, whose slope is the field. In a polar (001) fluorite that line is fitted with a tail from each face, which falls to 31% a plane, so its field is the one that the middle would have without the faces' distortions. A cubic electrode on a perovskite starts from one registry in both polarities, and otherwise each polarity has its own lowest interfaces. A change in their bonding can outweigh the imperfect screening, and reverse the sign. The barriers' changes on switching also miss our mark. Eight are a mean of 0.7 eV (130%) from measured ones, which is worse than guessing no change. SrRuO₃'s screening length on BaTiO₃ is 2.1 and 3.4 times two measured ones. An electrode twice as thick moved two stacks' changes by 0.05 eV (14 and 10%). Faces of nearly the same energy can have very different barriers, and the search can miss a lower one. Between HfO₂, Hf₀.₅Zr₀.₅O₂ and ZrO₂ on one electrode, beyond the usual shift between those films, 30% of the barriers differed by over 0.25 eV (14% of their mean), and the worst by 2.5 eV, which can reverse the change on switching. So such a difference may come from the face that was found, and not from the film or electrode."]}]}